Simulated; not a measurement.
{"formula": "Ba3Sr5Cu5Co3O24", "space_group": "P1", "property": "relaxed structure and formation energy", "method": {"name": "r²SCAN+U (U = 2.3 eV on Co)", "program": "dft", "known_error": "On oxides and halides with a U in our tests, it missed measured formation enthalpies by 0.03 eV per atom and volumes by 1% on average. Its competing phases and elements may have used any of our builds. Put on one zero, their energies agreed within 0.13 meV per atom in nine of ten, but about one magnetic run in fifty ended in another state."}, "notes": ["The hull is built from a list of measured and predicted phases of these elements, in the same method. Most of those were relaxed by a learned potential and then loosely by DFT, which in a few left the potential's cell as it was.", "The energies of the metals with a U, and of O₂, F₂ and Cl₂, each have a shift that is fitted to measured formation enthalpies.", "The states at the Fermi level are averaged over about 0.1 eV.", "A label such as Ba1 counts that element's sites, in the structure's order.", "r²SCAN+U can choose the wrong magnetic order, or give one to a crystal that really has none."], "caution": "Some of these results are doubtful; see the notes after them.", "values": {"formation_energy_eV_per_atom": -1.677, "energy_above_hull_meV_per_atom": 147, "band_gap_eV": 0.0, "states_at_fermi_level_per_eV_per_atom": 0.44, "unenhanced_sommerfeld_coefficient_mJ_per_K2_per_mol_of_atoms": 1.04, "density_g_per_cm3": 6.16, "volume_Å3_per_atom": 11.66, "magnetic_order": "antiferromagnetic", "kind_of_order_is_decided_in_this_method": true, "net_moment_μB_per_formula_unit": 0.0, "dimensions_of_bonding": 3, "is_polar": true, "nearest_neighbours_Å": {"Co–O": 1.8, "Cu–O": 1.91, "Sr–O": 2.62, "Ba–O": 2.71}, "neighbours": {"Ba1, Ba2 and Ba3": "12 O at 2.71 to 2.83 Å [BaO₁₂ cuboctahedron]", "Sr1, Sr2, Sr3 and Sr4": "12 O at 2.62 to 2.81 Å [SrO₁₂ cuboctahedron]", "Sr5": "12 O at 2.63 to 2.81 Å [SrO₁₂ cuboctahedron]", "Cu1, Cu2, Cu3 and Cu5": "6 O at 1.92 to 1.99 Å [CuO₆ octahedron, angles 87 to 94°]", "Cu4": "6 O at 1.91 to 2.09 Å [CuO₆ octahedron, angles 87 to 94°]", "Co1 and Co3": "6 O at 1.82 to 1.99 Å [CoO₆ octahedron]", "Co2": "6 O at 1.80 to 2.10 Å [CoO₆ octahedron, uneven bonds]", "O1 and O4": "2 Cu at 1.91 to 1.94 Å (179° apart) and 4 Sr at 2.67 to 2.76 Å", "O2, O3 and O23": "2 Cu at 1.93 to 1.96 Å (174 to 175° apart), 2 Sr at 2.62 to 2.66 Å and 2 Ba at 2.78 to 2.82 Å", "O5, O6 and O9": "2 Cu at 1.92 to 1.95 Å (176° apart), 3 Sr at 2.62 to 2.77 Å and 1 Ba at 2.78 to 2.82 Å", "O7 and O8": "2 Cu at 1.93 to 1.97 Å (176° apart), 1 Sr at 2.63 to 2.66 Å and 3 Ba at 2.71 to 2.81 Å", "O10, O11, O12 and O15": "1 Co at 1.80 to 1.93 Å, 1 Cu at 1.93 to 2.06 Å (Co–O–Cu 178 to 179°), 3 Sr at 2.69 to 2.79 Å and 1 Ba at 2.79 to 2.81 Å", "O13": "1 Co at 1.93 Å, 1 Cu at 1.99 Å (Co–O–Cu 178°), 1 Sr at 2.71 Å and 3 Ba (2 at 2.75 and 1 at 2.80 Å)", "O14": "2 Co at 1.84 and 2.10 Å (179° apart), 1 Sr at 2.76 Å and 3 Ba (1 at 2.77, 1 at 2.78 and 1 at 2.81 Å)", "O16": "2 Co at 1.84 and 2.02 Å (180° apart), 3 Sr (1 at 2.75, 1 at 2.78 and 1 at 2.81 Å) and 1 Ba at 2.81 Å", "O17": "1 Co at 1.87 Å, 1 Cu at 1.95 Å (Co–O–Cu 180°) and 4 Sr (1 at 2.74, 1 at 2.75 and 2 at 2.77 Å)", "O18": "2 Co at 1.85 and 2.05 Å (179° apart), 2 Sr at 2.75 and 2.76 Å and 2 Ba at 2.81 and 2.83 Å", "O19, O21, O22 and O24": "1 Co at 1.81 to 1.99 Å, 1 Cu at 1.92 to 2.09 Å (Co–O–Cu 176 to 178°), 2 Sr at 2.68 to 2.74 Å and 2 Ba at 2.79 to 2.82 Å", "O20": "2 Co at 1.82 and 1.98 Å (180° apart) and 4 Sr (1 at 2.77, 1 at 2.80 and 2 at 2.81 Å)"}, "shortest_distances_of_other_pairs_Å": {"Sr–Cu": 3.29, "Ba–Cu": 3.33, "Sr–Co": 3.34, "Ba–Co": 3.38, "Sr–Sr": 3.78, "Co–Co": 3.81, "Ba–Sr": 3.82, "Cu–Co": 3.82, "Ba–Ba": 3.83, "Cu–Cu": 3.85}, "lowest_mixture_of_other_formulas": [{"formula": "SrCu2O4", "space_group": "I4_1/a", "share_of_atoms": 0.438, "formation_energy_eV_per_atom": -1.552, "structure_is_by_analogy": true}, {"formula": "BaCoO3", "space_group": "P6_3/mmc", "share_of_atoms": 0.375, "formation_energy_eV_per_atom": -1.956, "structure_is_from": "the Materials Project"}, {"formula": "SrO2", "space_group": "C2/c", "share_of_atoms": 0.188, "formation_energy_eV_per_atom": -2.196, "structure_is_from": "OQMD"}], "energy_above_that_mixture_meV_per_atom": 147}, "structure": {"cell": {"a": 7.763, "b": 7.752, "c": 7.747, "alpha": 89.95, "beta": 89.97, "gamma": 89.99}, "sites": [["Ba", "1a", 0, 0, 0], ["Ba", "1a", 0.0003, 0.4957, 1.0002], ["Ba", "1a", 0.4938, 0.4958, 1.0001], ["Sr", "1a", 0.0037, 0.0014, 0.4949], ["Sr", "1a", 0.0025, 0.4946, 0.495], ["Sr", "1a", 0.4909, 0.0009, 0.4948], ["Sr", "1a", 0.4904, 0.4941, 0.4944], ["Sr", "1a", 0.4916, 0.0013, 0.0019], ["Cu", "1a", 0.2466, 0.2473, 0.7461], ["Cu", "1a", 0.2465, 0.7485, 0.2499], ["Cu", "1a", 0.2473, 0.2473, 0.2495], ["Cu", "1a", 0.2482, 0.7485, 0.7467], ["Cu", "1a", 0.7462, 0.2477, 0.2485], ["Co", "1a", 0.7427, 0.2467, 0.742], ["Co", "1a", 0.7459, 0.7494, 0.7425], ["Co", "1a", 0.7429, 0.7501, 0.2513], ["O", "1a", 0.2495, 0.246, 0.4974], ["O", "1a", 0.2476, 0.4975, 0.2605], ["O", "1a", 0.2479, 0.5, 0.734], ["O", "1a", 0.249, 0.7503, 0.5001], ["O", "1a", 0.2517, 0.9958, 0.7383], ["O", "1a", 0.2521, 0.9983, 0.2561], ["O", "1a", 0.253, 0.2415, 0.9982], ["O", "1a", 0.2533, 0.7548, 0.9962], ["O", "1a", 0.4975, 0.2429, 0.2551], ["O", "1a", 0.4949, 0.7513, 0.2542], ["O", "1a", 0.4951, 0.2437, 0.7419], ["O", "1a", 0.5138, 0.7519, 0.7436], ["O", "1a", 0.7426, 0.2437, 0.9913], ["O", "1a", 0.7439, 0.7514, 0.0135], ["O", "1a", 0.7431, 0.9943, 0.2533], ["O", "1a", 0.7448, 0.0097, 0.7422], ["O", "1a", 0.7451, 0.2468, 0.5006], ["O", "1a", 0.7451, 0.4849, 0.74], ["O", "1a", 0.746, 0.5026, 0.2566], ["O", "1a", 0.7446, 0.7493, 0.4864], ["O", "1a", 0.9786, 0.7479, 0.7394], ["O", "1a", 0.999, 0.2475, 0.7377], ["O", "1a", 0.996, 0.2471, 0.2604], ["O", "1a", 0.9988, 0.7489, 0.2587]], "relaxed_in": "r²SCAN+U (U = 2.3 eV on Co)", "before_relaxation": {"source": "a calculated one from the Materials Project", "space_group": "P1", "cell": {"a": 7.853, "b": 7.89, "c": 7.899, "alpha": 89.91, "beta": 89.86, "gamma": 89.98}, "sites": [["Ba", "1a", 0, 0, 0], ["Ba", "1a", 0.0001, 0.4982, 0.9998], ["Ba", "1a", 0.4967, 0.4981, 0.9996], ["Sr", "1a", 0.0015, 0.0009, 0.4968], ["Sr", "1a", 0.0009, 0.4977, 0.4967], ["Sr", "1a", 0.4952, 0.0009, 0.4966], ["Sr", "1a", 0.495, 0.4977, 0.4965], ["Sr", "1a", 0.4958, 0.0006, 0.0004], ["Cu", "1a", 0.2482, 0.2486, 0.7472], ["Cu", "1a", 0.2483, 0.7496, 0.2499], ["Cu", "1a", 0.2486, 0.2489, 0.2493], ["Cu", "1a", 0.2485, 0.7497, 0.7472], ["Cu", "1a", 0.7476, 0.2493, 0.2485], ["Co", "1a", 0.747, 0.2492, 0.7441], ["Co", "1a", 0.747, 0.7505, 0.7447], ["Co", "1a", 0.7471, 0.7515, 0.25], ["O", "1a", 0.2492, 0.2479, 0.499], ["O", "1a", 0.2492, 0.4993, 0.2619], ["O", "1a", 0.2488, 0.5, 0.7344], ["O", "1a", 0.2493, 0.7504, 0.5002], ["O", "1a", 0.2544, 0.9982, 0.7397], ["O", "1a", 0.2541, 0.9991, 0.2569], ["O", "1a", 0.2547, 0.2426, 0.9975], ["O", "1a", 0.2549, 0.7559, 0.9974], ["O", "1a", 0.4994, 0.243, 0.2566], ["O", "1a", 0.4989, 0.7536, 0.2555], ["O", "1a", 0.5053, 0.245, 0.7404], ["O", "1a", 0.5109, 0.7538, 0.7429], ["O", "1a", 0.7438, 0.2435, 0.9953], ["O", "1a", 0.7439, 0.7537, 0.0025], ["O", "1a", 0.7438, 0.9915, 0.2556], ["O", "1a", 0.7448, 0.0015, 0.7417], ["O", "1a", 0.7457, 0.2476, 0.4988], ["O", "1a", 0.747, 0.4972, 0.7377], ["O", "1a", 0.747, 0.508, 0.2575], ["O", "1a", 0.7467, 0.7508, 0.4951], ["O", "1a", 0.9845, 0.7498, 0.7385], ["O", "1a", 0.99, 0.2478, 0.7391], ["O", "1a", 0.9966, 0.2483, 0.2622], ["O", "1a", 0.9969, 0.7495, 0.2609]]}}, "notes_on_the_results": {"notes": ["DFT reaches this structure both by itself and after a learned potential has taken the relaxation's first steps. No distortion of lower symmetry was looked for, except any that an order of spins or orbitals brings, so the crystal may be unstable against one.", "Through their 12 O, Ba1 and Ba3 each share faces with 2 Ba, 4 Sr, 5 Cu and 3 Co, and corners with 4 Ba and 8 Sr. Through its 12 O, Ba2 shares faces with 4 Ba, 2 Sr, 5 Cu and 3 Co, and corners with 12 Sr. Through its 12 O, each Sr shares faces with 0 to 4 Ba, 2 to 6 Sr, 5 Cu and 3 Co, and corners with 4 to 8 Ba and 4 to 8 Sr. Through their 6 O, Cu1, Cu2 and Cu4 each share faces with 3 Ba and 5 Sr, and corners with 4 Cu (Cu–O–Cu 174 to 179°) and 2 Co. Through its 6 O, Cu3 shares faces with 3 Ba and 5 Sr, and corners with 6 Cu (Cu–O–Cu 175 to 179°). Through its 6 O, Cu5 shares faces with 3 Ba and 5 Sr, and corners with 2 Cu (Cu–O–Cu 175 to 176°) and 4 Co. Through their 6 O, Co1 and Co3 each share faces with 3 Ba and 5 Sr, and corners with 4 Cu and 2 Co (Co–O–Co 179 to 180°). Through its 6 O, Co2 shares faces with 3 Ba and 5 Sr, and corners with 2 Cu and 4 Co (Co–O–Co 179 to 180°).", "The formation energy is relative to bcc Ba, fcc Sr (ferromagnetic in r²SCAN, unlike the real metal; the moments lower that metal by about 8 meV per Sr atom), fcc Cu, Co's fitted energy and O₂'s fitted energy.", "The SrO₂ in the mixture lies 9 meV per atom below a measured form, which is in space group I4/mmm (COD 1010114).", "No other structure of this formula was found to lie lower.", "Occupations of the d shells' natural orbitals, out of 1 for each spin, with U = 2.3 eV on Co: Co1, majority 1.00 × 3, 0.91, 0.85 and minority 0.52, 0.45 × 2, 0.38, 0.34; Co2, majority 1.00 × 3, 0.94, 0.84 and minority 0.98, 0.44, 0.30, 0.29, 0.19; Co3, majority 1.00 × 3, 0.91, 0.85 and minority 0.53, 0.47, 0.45, 0.37, 0.34.", "The electrons with a U may settle in several states, and this is the lowest that a search found in this cell.", "The crystal comes out as a metal with its U, which suits insulators: a U favours moments, and an order of charges or orbitals that would open a gap can be missed."]}, "run_times": {"relaxation_and_ground_state": ["The learned potential PET-OMat, first guess at the structure, which DFT may not use (40 atoms): 11 s on 4 vCPUs (AMD EPYC).", "r²SCAN+U single point, 65 runs: from 27 s (40 atoms, 16 k-points, spin-polarised) to 18 min (80 atoms, 100 k-points, spin-polarised) on 16 vCPUs, summing to 2.2 h.", "r²SCAN+U search for the lowest filling of the orbitals, 3 runs (spin-polarised, light settings): from 42 s to 2.7 min (both of those: 40 atoms, 8 k-points) on 16 vCPUs (AMD EPYC), summing to 5.1 min.", "r²SCAN+U relaxation, 3 runs (spin-polarised, 6 steps): from 94 s (40 atoms, 36 k-points) to 8.2 min (40 atoms, 90 k-points) on 16 vCPUs, summing to 18 min.", "r²SCAN+U single point, 2 runs (40 atoms, spin-polarised): 82 s (16 k-points) and 1.8 min (54 k-points, light settings) on 16 vCPUs (AMD EPYC).", "r²SCAN+U single point with band energies (80 atoms, 100 k-points, bands at 142 k-points, spin-polarised): 44 min on 16 vCPUs (Intel Xeon).", "Together these used 54 vCPU-hours."]}}